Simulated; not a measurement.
{"formula": "FeNi4Ir", "space_group": "Cmmm", "property": "relaxed structure and formation energy", "method": {"name": "r²SCAN", "program": "dft", "known_error": "On magnetic metals in our tests, it missed measured formation enthalpies by 0.08 eV per atom and volumes by 2% on average. Its competing phases and elements may have used any of our builds. Put on one zero, their energies agreed within 0.13 meV per atom in nine of ten, but about one magnetic run in fifty ended in another state."}, "notes": ["A learned potential took the relaxation's first steps, and DFT finished it. No distortion of lower symmetry was looked for, except any that an order of spins or orbitals brings, so the crystal may be unstable against one.", "The values with spin–orbit coupling rest on a further run, with no atom moved and the spins started along c. All the others leave it out.", "The hull is built from a list of measured and predicted phases of these elements, in the same method. Most of those were relaxed by a learned potential and then loosely by DFT, which in a few left the potential's cell as it was.", "In our tests the cohesive energies of 22 transition metals missed by 0.4 eV per atom on average, and a compound carries its elements' errors in proportion.", "The states at the Fermi level are averaged over about 0.1 eV.", "A label such as Ni1 counts that element's sites, in the structure's order.", "The formation energy is relative to ferromagnetic bcc Fe, ferromagnetic fcc Ni and fcc Ir.", "Our list of phases has no other structure of this formula, so none was compared.", "r²SCAN puts the magnetic metals Cr, Fe and Co too low in energy beside many of their compounds, so one that has been made can seem unstable, most of all where that element is among its competing phases. In our tests, the formation energies of CoSb, Co₂P, Zr₂Co, HfCo₂, FeGe, FeSi and Cr₃Si lay about 0.1 to 0.2 eV per atom above measured ones, but those of Pt's alloys with Cr or Fe (CrPt₃, FePt, FePt₃ and Fe₃Pt) lay about as far below.", "r²SCAN can give a metal moments that are too large, or that the real one lacks, and can choose the wrong order."], "values": {"formation_energy_eV_per_atom": -0.067, "energy_above_hull_meV_per_atom": 27, "cohesive_energy_eV_per_atom": 5.13, "band_gap_eV": 0.0, "states_at_fermi_level_per_eV_per_atom": 0.57, "unenhanced_sommerfeld_coefficient_mJ_per_K2_per_mol_of_atoms": 1.34, "density_g_per_cm3": 11.61, "volume_Å3_per_atom": 11.51, "magnetic_order": "ferromagnetic", "kind_of_order_is_decided_in_this_method": true, "net_moment_μB_per_formula_unit": 6.73, "formation_energy_with_spin_orbit_eV_per_atom": -0.067, "band_gap_with_spin_orbit_eV": 0.0, "states_at_fermi_level_with_spin_orbit_per_eV_per_atom": 0.59, "dimensions_of_bonding": 3, "is_polar": false, "nearest_neighbours_Å": {"Ni–Ni": 2.47, "Fe–Ir": 2.54}, "neighbours": {"Fe": "4 Ir at 2.54 Å and 8 Ni at 2.56 Å [cuboctahedron]", "Ni1": "8 Ni (2 at 2.47, 2 at 2.48 and 4 at 2.54 Å), 2 Ir at 2.56 Å and 2 Fe at 2.56 Å [cuboctahedron]", "Ni2": "8 Ni (4 at 2.47 and 4 at 2.54 Å), 2 Fe at 2.56 Å and 2 Ir at 2.56 Å [cuboctahedron]", "Ir": "4 Fe at 2.54 Å and 8 Ni at 2.56 Å [cuboctahedron]"}, "shortest_distances_of_other_pairs_Å": {"Fe–Fe": 3.59, "Ir–Ir": 3.59}, "lowest_mixture_of_other_formulas": [{"formula": "FeNi3", "space_group": "Pm-3m", "share_of_atoms": 0.667, "formation_energy_eV_per_atom": -0.13, "structure_is_from": "the Materials Project"}, {"formula": "NiIr", "space_group": "I4_1/amd", "share_of_atoms": 0.333, "formation_energy_eV_per_atom": -0.021, "structure_is_from": "Alexandria"}], "energy_above_that_mixture_meV_per_atom": 27}, "structure": {"cell": {"a": 3.593, "b": 10.696, "c": 3.593}, "sites": [["Fe", "2a", 0, 0, 0], ["Ni", "4i", 0, 0.3299, 0], ["Ni", "4j", 0, 0.1707, 0.5], ["Ir", "2c", 0.5, 0, 0.5]], "relaxed_in": "r²SCAN", "before_relaxation": {"source": "a calculated one from the Alexandria database", "space_group": "Cmmm", "cell": {"a": 3.614, "b": 10.779, "c": 3.623}, "sites": [["Fe", "2a", 0, 0, 0], ["Ni", "4i", 0, 0.3311, 0], ["Ni", "4j", 0, 0.1692, 0.5], ["Ir", "2c", 0.5, 0, 0.5]]}}, "run_times": {"relaxation_and_ground_state": ["The learned potential PET-OMat, first guess at the structure, which DFT may not use (6 atoms): 12 s on 4 vCPUs (AMD EPYC).", "r²SCAN single point, 9 runs (6 atoms): from 10 s (160 k-points, spin-polarised) to 35 s (1,344 k-points, spin-polarised) on 4 vCPUs (AMD EPYC), summing to 2.6 min.", "r²SCAN single point, 6 runs (spin-polarised): from 8 s (12 atoms, 324 k-points, light settings) to 26 s (24 atoms, 192 k-points, light settings) on 16 vCPUs (AMD EPYC), summing to 1.7 min.", "r²SCAN relaxation, 3 runs (spin-polarised): from 12 s (6 atoms, 576 k-points, 6 steps) to 19 s (12 atoms, 288 k-points, 5 steps) on 16 vCPUs (AMD EPYC), summing to 48 s.", "r²SCAN single point (12 atoms, 324 k-points, spin-polarised, light settings): 2.8 min on 16 vCPUs (AMD EPYC).", "r²SCAN single point with band energies (6 atoms, 1,344 k-points, bands at 485 k-points, spin-polarised): 16 s on 16 vCPUs (AMD EPYC).", "r²SCAN single point with density of states (6 atoms, 256 k-points, 2,048-point k-mesh for the density of states, spin-polarised): 14 s on 16 vCPUs (AMD EPYC).", "r²SCAN+SOC single point with density of states (6 atoms, 256 k-points, 2,048-point k-mesh for the density of states): 30 s on 16 vCPUs (AMD EPYC).", "Together these used 1.9 vCPU-hours."]}}